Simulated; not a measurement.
{"formula": "Nd3GaO6", "space_group": "Cmc2_1", "property": "large polarons", "method": {"name": "r²SCAN, by Fröhlich's model and Feynman's solution of it, from the band masses, the Born charges and the vibrations at Γ", "program": "our DFT code", "known_error": "In our tests on six simple semiconductors and halides, the electrons' coupling lay within 20% of the value that follows from measurements in five (listed by Devreese, arXiv:cond-mat/0004497) and was half of it in CuCl (whose measured phonon we took from memory), and holes, edges of d or f bands and compounds of Pb, Bi or Po weren't tested; none of those tests used our PAW files with 4f in the core."}, "notes": ["With 4f held in the core, the band edges are those of the other electrons, and the real crystal may have a 4f level between them.", "Masses are in electron masses, at the polar phonons' energy from each band edge, and α is the Fröhlich coupling. The model leaves out short-range forces, which can trap a carrier whatever its α.", "Here k is in the reciprocal vectors of the cell that is given.", "The remaining notes are on the crystal's structure and ground state.", "Nd is calculated as trivalent, with its 4f electrons held in the core, so their moment and levels are left out. Its PAW file is pslibrary's, regenerated with an added f projector that was set by agreement with VASP.", "The gap in r²SCAN is usually too narrow, but the 4f levels that are left out, above all Pr's and Tb's, can really lie inside a wide gap, and make the real one narrower still."], "values": {"electron_frohlich_coupling": 1.88, "electron_polaron_binding_meV": 121, "electron_polaron_mass_m_e": 0.73, "hole_frohlich_coupling": 4.72, "hole_polaron_binding_meV": 316, "hole_polaron_mass_m_e": null, "mean_longitudinal_polar_phonon_meV": 63}, "structure": {"cell": {"a": 9.224, "b": 11.56, "c": 5.605}, "sites": [["Nd", "4a", 0, 0.1041, 0], ["Nd", "8b", 0.1927, 0.3938, 0.0438], ["Ga", "4a", 0, 0.3081, 0.5778], ["O", "4a", 0, 0.285, 0.2524], ["O", "4a", 0, 0.4577, 0.7074], ["O", "8b", 0.1537, 0.2398, 0.7441], ["O", "8b", 0.1594, 0.0131, 0.2738]], "relaxed_in": "r²SCAN", "starting_structure": "a measured one from the Crystallography Open Database"}, "ground_state": {"method": "r²SCAN", "program": "our DFT code", "energy_above_hull_meV_per_atom": 0, "magnetic_order_without_4f_moments": "none"}, "notes_on_the_results": {"notes": ["ε∞ is 4.00 and ε₀ is 14.2, and 1/ε∞ − 1/ε₀, as a mean over directions, is 0.180. The longitudinal polar modes that screen most lie between 47 and 81 meV.", "Electrons, at Γ: the conductivity mass is 0.51, and α uses ⟨√m⟩² = 0.49. Summed over the polar modes, α is 1.88, and with a mean phonon of 63 meV the length √(ħ/2mω) is 11.1 Å. The polaron is bound by 121 meV, and its mass is 0.73.", "Holes, at the zone-boundary point k = (0, 1, 0): the conductivity mass is 2.4, and α uses ⟨√m⟩² = 3.0. Summed over the polar modes, α is 4.72, and with a mean phonon of 62 meV the length √(ħ/2mω) is 4.5 Å. The polaron is bound by 316 meV, and its mass is 14. With the band's anisotropy, the coupling adds to the polaron's mass, to first order, as α = 6.99 would in a round band. By direction and band, the masses run from about 0.75 to 11 or more, so one mass stands for them only roughly. The polaron's mass counts as no value, since at so strong a coupling it rises steeply with any error in α, and the carrier may trap itself.", "Each band within 0.12 eV of an edge is calculated out to 0.4 Å⁻¹ from it, and interpolated smoothly between the calculated directions. The conductivity mass is from the carriers' mean squared speed in those bands, by Boltzmann's weights. Their kT is set to two fifths of the phonons' energy, so that a parabolic band's current would be carried at that energy.", "For the coupling and the range of masses, a band is taken as a parabola in each direction, which understates α and the polaron's mass where it flattens further out. Where it doesn't reach the phonons' energy, the parabola is fitted where it comes nearest to that, and is rough. In the coupling, a split-off band counts by its Boltzmann factor at 300 K, or is left out if it's over 0.04 eV away and flat in some direction. A polaron's mass is the conductivity mass times the factor that Feynman's whole solution gives for the ellipsoid that best fits its band."]}, "run_times": {"this_property": ["Our DFT code, r²SCAN DFPT Γ-point phonons, permittivity and Born charges with their ground state (20 atoms, 36 k-points, 96-point k-mesh for the field's response in a reduced basis): 8.2 min on 16 vCPUs (AMD EPYC).", "Our DFT code, r²SCAN single point with band energies, 2 runs (20 atoms, 36 k-points, bands at 56 k-points): 11 to 15 s each on 16 vCPUs (AMD EPYC).", "Together these used 2.3 vCPU-hours."]}}